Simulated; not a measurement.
{"formula": "C15H15N3O2S", "space_group": "P-1", "property": "band gap", "method": {"name": "HSE06, without phonons or spin–orbit coupling, but for the values that name the coupling", "program": "dft", "known_error": ""}, "notes": ["Coordinates of k are in the reciprocal axes of the conventional cell."], "caution": "The crystal's structure or ground state is in some doubt; see the notes after the results.", "values": {"band_gap_eV": 3.28, "gap_type": "direct", "valence_top_at": "zone-boundary point k = (0.5, 0.5, 0.5)", "conduction_bottom_at": "zone-boundary point k = (0.5, 0.5, 0.5)", "least_direct_gap_eV": 3.28, "band_gap_with_spin_orbit_eV": 3.28}, "structure": {"cell": {"a": 4.762, "b": 10.806, "c": 13.865, "alpha": 75.31, "beta": 83.84, "gamma": 91.1}, "sites": [["C", "2i", 0.0484, 0.3479, 0.2833], ["C", "2i", 0.0181, 0.8333, 0.3502], ["C", "2i", 0.0751, 0.7051, 0.3606], ["C", "2i", 0.0332, 0.3162, 0.0915], ["C", "2i", 0.1122, 0.0798, 0.8212], ["C", "2i", 0.136, 0.5951, 0.878], ["C", "2i", 0.1294, 0.5802, 0.7808], ["C", "2i", 0.1273, 0.9012, 0.412], ["C", "2i", 0.2513, 0.6465, 0.4309], ["C", "2i", 0.2192, 0.2605, 0.2515], ["C", "2i", 0.2134, 0.2418, 0.1539], ["C", "2i", 0.3004, 0.8413, 0.4827], ["C", "2i", 0.3656, 0.7142, 0.4916], ["C", "2i", 0.3888, 0.1536, 0.117], ["C", "2i", 0.4433, 0.4095, 0.8096], ["H", "2i", 0.0544, 0.3615, 0.3578], ["H", "2i", 0.0249, 0.3016, 0.0172], ["H", "2i", 0.0194, 0.3482, 0.6851], ["H", "2i", 0.0801, 1.0009, 0.4035], ["H", "2i", 0.2973, 0.5468, 0.4386], ["H", "2i", 0.2342, 0.9676, 0.9507], ["H", "2i", 0.2722, 0.5398, 0.9285], ["H", "2i", 0.3068, 0.0479, 0.6952], ["H", "2i", 0.3012, 0.3514, 0.8725], ["H", "2i", 0.3919, 0.5405, 0.1637], ["H", "2i", 0.3787, 0.1498, 0.0393], ["H", "2i", 0.4603, 0.6524, 0.2339], ["H", "2i", 0.3863, 0.8932, 0.5311], ["H", "2i", 0.4995, 0.6685, 0.5474], ["H", "2i", 0.505, 0.1426, 0.2775], ["O", "2i", 0.287, 0.4976, 0.7429], ["O", "2i", 0.3931, 0.1955, 0.3145], ["N", "2i", 0.1588, 0.1018, 0.7205], ["N", "2i", 0.2723, 0.9911, 0.8736], ["N", "2i", 0.4423, 0.9179, 0.8279], ["S", "2i", 0.1255, 0.8458, 0.1167]], "relaxed_in": "r²SCAN+rVV10", "starting_structure": "a measured one from the Crystallography Open Database"}, "ground_state": {"method": "r²SCAN+rVV10", "program": "dft", "energy_above_hull_meV_per_atom": 234, "band_gap_eV": 2.57, "magnetic_order": "none"}, "notes_on_the_results": {"notes": ["The conduction bands are as low at the zone-boundary point k = (0.5, −0.5, 0), to within 0.01 eV.", "Spin–orbit coupling doesn't change the gap in r²SCAN on this structure, and so is taken not to change HSE06's.", "The remaining notes are on the crystal's structure and ground state.", "The crystal's relaxation moved far from the starting structure.", "Its volume ends 7% smaller than in the measured structure from which it began. The calculation leaves out thermal and zero-point expansion."]}, "run_times": {"this_property": ["HSE06 single point with band energies (72 atoms, 12 k-points, bands at 4 k-points): 58 s on 32 vCPUs (Intel Xeon).", "r²SCAN single point, 2 runs (72 atoms): 14 s (16 k-points) and 42 s (72 k-points) on 16 vCPUs (Intel Xeon).", "r²SCAN single point with band energies, 2 runs (72 atoms, 16 k-points): 23 s (bands at 30 k-points) and 35 s (bands at 80 k-points) on 16 vCPUs (Intel Xeon).", "r²SCAN+SOC single point with band energies (72 atoms, 16 k-points, with a search for the band edges over many further k-points): 49 s on 16 vCPUs (Intel Xeon).", "Together these used 74 vCPU-minutes.", "Of these, the runs added for a study of the band edges with spin–orbit coupling (methods run: r²SCAN, r²SCAN+SOC) used 43 vCPU-minutes.", "A calculation may also rest on runs that weren't added for it."]}}